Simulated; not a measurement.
{"formula": "LiNdSn", "space_group": "P6_3mc", "property": "Bader charges", "method": {"name": "r²SCAN, with Bader's analysis of the density", "program": "our DFT code", "known_error": "In our tests on ten compounds of lanthanides with 4f in the core, our DFT code's charge on the lanthanide was 0.03 to 0.08 e higher than VASP's, and no other element's differed by more."}, "notes": ["A Bader charge is not an oxidation state: in a salt it's usually smaller, and in an alloy it also counts how the atoms share the space.", "Our own script averages the atoms' charges, and gives any maximum of the density on a bond between two like atoms of a non-metal or metalloid to those atoms.", "Electrons between the atoms, as in an electride, count as an atom's unless the density has a maximum there.", "The values leave out spin–orbit coupling.", "The remaining notes are on the crystal's structure and ground state.", "Nd is calculated as trivalent, with its 4f electrons held in the core, so their moment and levels are left out. Its PAW file is pslibrary's, regenerated with an added f projector that was set by agreement with VASP.", "The ground state's values with spin–orbit coupling are our DFT code's without it, plus the changes that VASP finds in r²SCAN, since our DFT code can't add it with our PAW files that hold 4f electrons in the core."], "values": {"mean_charges_e": {"Li": 0.84, "Nd": 1.39, "Sn": -2.23}, "mean_basin_volumes_Å3": {"Li": 3.8, "Nd": 24.1, "Sn": 47.9}}, "structure": {"cell": {"a": 9.513, "c": 7.733}, "sites": [["Li", "2b", "1/3", "2/3", 0], ["Li", "6c", 0.1667, 0.8333, 0.3908], ["Nd", "2a", 0, 0, 0.177], ["Nd", "6c", 0.4894, 0.5106, 0.682], ["Sn", "2b", "1/3", "2/3", 0.4145], ["Sn", "6c", 0.1667, 0.8333, 0.9463]], "relaxed_in": "r²SCAN", "starting_structure": "a calculated one from the Materials Project"}, "ground_state": {"method": "r²SCAN", "program": "our DFT code", "energy_above_hull_meV_per_atom": 0, "magnetic_order_without_4f_moments": "none"}, "run_times": {"this_property": ["Our DFT code, r²SCAN single point with Bader charges (24 atoms, 189 k-points): 34 s on 16 vCPUs (AMD EPYC)."]}}